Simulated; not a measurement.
{"formula": "Cs2Tl3F5", "space_group": "C2/m", "property": "band gap", "method": {"name": "HSE06, without phonons or spin–orbit coupling, but for the values that name the coupling", "program": "dft", "known_error": "In our tests on 150 semiconductors to which it gave 1 to 4 eV, HSE06 missed the measured gap by 0.3 eV on average, and was up to about 1 eV too narrow in ionic ones."}, "notes": ["The change that spin–orbit coupling makes to the gap is from HSE06 made self-consistent with it.", "In our tests on five halides of Tl or Pb, HSE06's gap with the coupling was 0.4 to 1.0 eV narrower than the measured one.", "Coordinates of k are in the reciprocal axes of the conventional cell."], "structure": {"cell": {"a": 14.29, "b": 4.01, "c": 10.268, "beta": 125.52}, "sites": [["Cs", "4i", 0.1738, 0, 0.7692], ["Tl", "2a", 0, 0, 0], ["Tl", "4i", 0.3877, 0, 0.6279], ["F", "2d", 0, 0.5, 0.5], ["F", "4i", 0.2005, 0, 0.302], ["F", "4i", 0.408, 0, 0.0897]], "relaxed_in": "r²SCAN", "starting_structure": "a calculated one from the Alexandria database"}, "values": {"band_gap_eV": 3.52, "gap_type": "direct", "valence_top_at": "zone-boundary point k = (0.5, 0.5, 0)", "conduction_bottom_at": "zone-boundary point k = (0.5, 0.5, 0)", "least_direct_gap_eV": 3.52, "band_gap_with_spin_orbit_eV": 3.37, "least_direct_gap_with_spin_orbit_eV": 3.37}, "ground_state": {"method": "r²SCAN", "program": "dft", "energy_above_hull_meV_per_atom": 45, "band_gap_eV": 2.89, "band_gap_with_spin_orbit_eV": 2.73, "magnetic_order": "none"}, "run_times": {"this_property": ["HSE06 single point with band energies (10 atoms, 54 k-points, bands at 4 k-points): 21 s on 16 vCPUs (Intel Xeon).", "HSE06 single point (10 atoms, 24 k-points): 10 s on 16 vCPUs (Intel Xeon).", "HSE06+SOC single point (10 atoms, 24 k-points): 90 s on 16 vCPUs (Intel Xeon).", "Together these used 32 vCPU-minutes."]}}